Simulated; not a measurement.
{"formula": "K2Pb(SO4)2", "space_group": "R-3m", "property": "point defect", "of": {"defect": "V on Pb's site"}, "method": {"name": "HSE06 supercell at one k-point, with the atoms held where r²SCAN left them after a search in PBEsol, and corrected for its size", "program": "VASP 6.6.1, with our DFT code for the band gap and the permittivities, and pydefect 0.10.1 for the correction", "known_error": "Twelve levels of V to Ni in five semiconductors, none an oxide or halide, lay 0.2 eV too near the valence band on average and up to 0.75."}, "notes": ["Charges from +3 to −1 were calculated, in a supercell of 78 atoms whose images lie 10.9 Å apart. There, at one mean-value k-point, away from Γ, VASP relaxed 27 defect structures with PBEsol, and then, with r²SCAN, the best at each charge that the defect held. A relaxation stops, often at its first step in the second functional, once it is predicted to gain under 4 meV more in the first or 8 meV in the second, and that gain is counted. One that runs out of steps may have up to 50 meV left. The size correction (after Kumagai and Oba) uses a static permittivity of 8 to 45 by axis.", "Where V has a partly filled d or f shell, its levels are less sure, since its structures and spins come from semilocal functionals, and a hybrid too can misplace such a shell.", "Only the nearest neighbours are listed, so longer bonds may be left out.", "The remaining notes are on the crystal's structure and ground state.", "The gap in r²SCAN is typically 20 to 30% too narrow, by our tests.", "With spin–orbit coupling a gap in r²SCAN is usually too narrow, so it needn't be nearer the real one than the gap without."], "caution": "The crystal's structure or ground state is in some doubt; see the notes after the results.", "structure": {"cell": {"a": 5.495, "c": 20.831}, "sites": [["K", "6c", 0, 0, 0.2019], ["Pb", "3a", 0, 0, 0], ["S", "6c", 0, 0, 0.4022], ["O", "6c", 0, 0, 0.3315], ["O", "18h", 0.1471, 0.8529, 0.5734]], "relaxed_in": "r²SCAN", "starting_structure": "a measured one from the Crystallography Open Database"}, "values": {"host_band_gap_eV": 6.07, "stable_charges": [2, 1, 0, -1], "transition_levels": [{"charges": "+2/+1", "above_valence_band_eV": 0.69, "below_conduction_band_eV": 5.38}, {"charges": "+1/0", "above_valence_band_eV": 2.56, "below_conduction_band_eV": 3.51}, {"charges": "0/-1", "above_valence_band_eV": 5.8, "below_conduction_band_eV": 0.26}]}, "ground_state": {"method": "r²SCAN", "program": "our DFT code", "energy_above_hull_meV_per_atom": 0, "magnetic_order": "none"}, "notes_on_the_results": {"notes": ["VASP then ran HSE06 on five of the defect's structures and on the perfect cell, with the atoms held. Those are the states that were stable in r²SCAN or might become so, with any other spin that lay lowest in PBEsol but that neither of the two could hold, and the hybrid hasn't tested any other charge. The valence-band top is the perfect cell's highest level, moved by r²SCAN's step from its k-point to the true top, and the gap of 6.1 eV is HSE06's by our DFT code. These values leave out spin–orbit coupling, which narrows the ground state's gap by 0.72 eV.", "As the Fermi level rises through the gap, the defect's charge goes from +2 to +1, then 0, then −1. (+2/+1) lies 0.69 eV above the valence-band top and 5.38 eV below the conduction-band bottom. (+1/0) lies 2.56 eV above the valence-band top and 3.51 eV below the conduction-band bottom. (0/−1) lies 5.80 eV above the valence-band top and 0.26 eV below the conduction-band bottom.", "Counting from the valence-band top, the study from r²SCAN's energies, in the same gap, has (+3/+2) at 0.44 eV; (+2/+1) at 1.24 eV; (+1/0) at 2.70 eV.", "At a charge of +2, with one unpaired electron and 89% of the atoms' spin on one V, it has 6 O at 1.96 to 2.01 Å, where Pb had 12 O at 2.63 to 3.17 Å (of which 6 O are now 3.46 to 3.51 Å away), and 6 O atoms have moved 0.7 to 0.8 Å towards the defect's site. At a charge of +1, with two unpaired electrons and 97% of the atoms' spin on one V, it has 6 O at 2.04 to 2.16 Å, where Pb had 12 O at 2.63 to 3.17 Å (of which 6 O are now 3.45 to 3.48 Å away). At a charge of 0, with three unpaired electrons and 99% of the atoms' spin on one V, it has 6 O at 2.22 to 2.25 Å, where Pb had 12 O at 2.63 to 3.17 Å (of which 6 O are now 3.43 to 3.46 Å away). At a charge of −1, with four unpaired electrons and 84% of the atoms' spin on one V, it has 6 O at 2.23 Å, where Pb had 12 O at 2.63 to 3.17 Å (of which 6 O are now 3.41 to 3.46 Å away).", "The study in r²SCAN doesn't count a charge of −1, since a carrier is too loosely held there. By that study one electron traps itself in the perfect crystal, and gains 0.91 eV. So the last electron may belong or pass to the host, and that charge may not be stable. In such a compound of Pb, HSE06's gap may be too wide as well as too narrow, and the levels' depths err with it.", "The remaining notes are on the crystal's structure and ground state.", "Learned potentials relaxed some other structures of this formula and put them higher, and DFT didn't calculate them, so one may still be lower."]}, "run_times": {"this_property": ["Our DFT code, r²SCAN single point, 2 runs (13 atoms): 7 s (108 k-points) and 9 s (245 k-points) on 4 vCPUs (AMD EPYC).", "Our DFT code, HSE06 single point with band energies (13 atoms, 36 k-points, bands at 3 k-points): 33 s on 16 vCPUs (AMD EPYC).", "Our DFT code, r²SCAN single point with band energies (13 atoms, 108 k-points, bands at 4 k-points): 6 s on 4 vCPUs (AMD EPYC).", "Our DFT code, r²SCAN DFPT Γ-point phonons, permittivity and Born charges with their ground state (13 atoms, 108 k-points, further k-points of its own for the field's response): 24 s on 16 vCPUs (AMD EPYC).", "pydefect, finite-size charge corrections, 31 runs: 2 to 4 s each on 4 vCPUs, summing to 96 s.", "Its runs, timed or not, include those on the perfect crystal, and the semilocal search for the defect's structures."]}}